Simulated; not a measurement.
{"defect": "interstitial H", "place": "2.5 Å from the electrode's outer plane at interface 1", "stack": "orthorhombic Hf₀.₅Zr₀.₅O₂ between TiN(111) electrodes with 5.6 more O per nm²", "series": ["Interstitial H, in a stack of orthorhombic Hf₀.₅Zr₀.₅O₂ between TiN(111) electrodes with 5.6 more O per nm², by its depth", "Interstitials at interface 1, in a stack of orthorhombic Hf₀.₅Zr₀.₅O₂ between TiN(111) electrodes with 5.6 more O per nm², by the element", "Interstitial H at the interface, for orthorhombic Hf₀.₅Zr₀.₅O₂ between electrodes, by the electrode"], "model": "The clean cell has 374 atoms and an area of 160 Å², with sides of 15.2 and 10.5 Å. It repeats the electrode and the oxide with no vacuum, so it's a shorted capacitor with two interfaces, whose outer planes of metal are 18.1 Å apart. The electrode is 7 atomic planes of rock-salt TiN(111), ending in Ti. It's strained by +1.6% and +1.3% in the plane, to fit the oxide, which has r²SCAN's lattice. The oxide has 9 O atoms beyond its formula for each interface. Its interior is polarised across the layers, from interface 2 towards interface 1, and its planes of Hf and Zr alternate. From interface 1 to 2, its planes of 12 cations have 20, 24, 25, 24, 24, 24 and 21 O atoms before, between and after them. The oxide's first layer at interface 1 is polarised the other way, which makes a head-to-head wall about 5 Å in, with an extra O atom. The learned potential PET-MAD annealed its faces from 2200 K, with springs that kept the electrode whole and the layers from mixing. r²SCAN took the lowest of 3 such stacks, tried 14 local disturbances on it (none of the last round lowered it by over 0.06 eV), and relaxed its atoms and period. It is one model, and a real interface has many structures. The Zr atoms at the head-to-head wall can trap electrons, which then count in the charge state of a defect beside them.", "method": "Plane-wave PAW DFT, with waves that fade out about a cutoff of 510 eV and end at 561, a shifted 2×2×1 k-mesh and 0.2 eV of Gaussian smearing, extrapolated to none. The meta-GGA r²SCAN relaxed all the atoms. The screened hybrid HSE06, the meta-GGA LAK and the GGA PBEsol are single points on its structures. Each functional's last run had a search for lower electronic states, and a free spin unless a note says otherwise. A hybrid gives the oxide the widest gap of these, and is the least suited to the metal. The learned potential PET-MAD tried it in 14 voids of this region, and relaxed 27 more starts around the best. r²SCAN relaxed 4 of the resulting forms. Before r²SCAN's lowest form was chosen, another learned potential relaxed 64 distortions of the best so far, and r²SCAN relaxed 1 of the new forms that it gave. The lattice is the clean stack's. Every formation energy includes r²SCAN's step to a 4×4×1 mesh, which is +0.01 eV. The oxide's band edges are its bulk's in the same functional, lined up by the potential at its inner atoms. The cell is neutral, so any charge on the defect comes from the electrodes, whose Fermi level sets it. Every value is for this cell's 6.3 × 10¹³ defects per cm², with no correction to a lone defect. Inside the oxide that density favours smaller charges, lowers a positive defect's levels and raises a negative one's. No value has vibrations or temperature.", "known_errors": "Against 10 measured barriers for electrons, in stacks with stoichiometric interfaces, HSE06 was 1.34 eV off on average (42% of their size), mostly too low. That failed our check, as it did no better between like cases than predicting no change. Against 8 measured barriers for electrons, in stacks with oxidised interfaces, HSE06 was 0.80 eV off on average (25% of their size), mostly too low. That failed our check, as it did no better between like cases than predicting no change. A defect's shift of the barrier had the measured sign in 9 of 9 cases in HSE06, as a median over sites, though 7 of those medians were under 0.1 eV. No formation energy or size of a shift was checked. Where this model's barriers differ from a real gate's, a defect inside the oxide can take another charge there, and its energy differs by about its charge times that. In r²SCAN, doubling the cell's area (at one k-point) lowered the formation energies of charged defects inside the oxide by 0.07 to 0.21 eV in HfO₂ (four cases, averaging 3.5% of their mean size) and by 0.4 to 0.5 eV in SiO₂ (three, 23%). It moved two in amorphous Al₂O₃ by −0.1 and +0.7 eV, the second of which had rebuilt the small cell's glass, and two at an interface by up to 0.06 eV. A harder search, from other random starts, agreed within 0.02 eV in 22 of 23 sampled cases, and lowered one O vacancy in a glass by 1.4 eV (23%). Both used only PET-MAD. Further starts from another learned potential lowered 5 of 50 cases by over 0.1 eV, by a median of 0.4 eV (19%) and up to 4.8, and the method says whether this case had those. No search annealed, so a lower form can still be missed, above all in a glass.", "notes": ["In LAK, r²SCAN and PBEsol the oxide's inner atoms hold a little charge at the Fermi level, in the tails of the electrode's states or in states of their own.", "The clean oxide has filled states of its own in its gap, 1.1 eV under the Fermi level in r²SCAN.", "With a free spin HSE06 makes a false magnet of this electrode (0.19 μB on its average atom), so its values here have no spin."], "conventions": "A formation energy exchanges atoms with H₂ molecules. Edges and peaks count from the Fermi level, and the near atoms' places from the defect, with z rising through the oxide from interface 1 to 2. The barrier runs from the Fermi level to the oxide's conduction edge. The bands' shift fades towards a far electrode because the two are shorted. The barrier's shift follows that of the bands back to the nearer interface, and a positive one raises the electrode's effective work function. A peak is one in the density of Kohn–Sham states on the oxide's atoms near the defect, between −5 and +2.8 eV, and isn't a charge transition level. An orbital of both spins that lay wholly on those atoms would count as two states.", "formation_energy_eV": {"HSE06": 0.15, "LAK": 0.28, "r²SCAN": 0.23, "PBEsol": 0.17}, "electron_barrier_of_the_clean_interface_eV": {"HSE06": 0.32, "LAK": 0.12, "r²SCAN": 0.15, "PBEsol": 0.09}, "shift_of_that_barrier_eV": {"HSE06": 0.18, "LAK": 0.14, "r²SCAN": 0.14, "PBEsol": 0.11}, "agreement_of_the_functionals": {"formation_energy": "the same sign in all, with a spread of 0.13 eV, or 63% of its mean size", "shift_of_the_barrier": "the same sign in all, with a spread of 0.07 eV, or 49% of its mean size"}, "relaxed_structure": {"r²SCAN": {"bonds_angstrom": {"H375": {"Hf158": 1.95, "Hf160": 1.97}}, "new_bonds_between_host_atoms_angstrom": {"O176–Zr200": 2.42}, "largest_move_of_a_host_atom_angstrom": {"within 5 Å": 0.44, "beyond": 0.11}, "near_atoms_angstrom": {"H375": [0.0, 0.0, 0.0], "Hf158": [-1.87, -0.25, 0.51], "Hf160": [0.52, 1.88, 0.29], "O147": [-0.82, 1.53, -1.25], "O357": [1.08, -1.65, -1.06], "O184": [-0.81, 1.14, 1.79], "O181": [-0.68, -1.74, 1.33], "O176": [1.61, 0.52, 1.62], "O364": [2.14, 1.07, -1.01], "Ti129": [0.84, 0.45, -2.52], "O359": [-2.12, -1.18, -1.29], "Hf162": [2.67, -0.61, 0.3], "Zr195": [0.21, -0.46, 2.92], "O172": [1.88, -2.19, 1.39], "Hf159": [0.57, -3.26, 0.33], "Ti128": [-0.65, -2.17, -2.49], "Ti125": [-2.19, 0.55, -2.55]}}}, "other_minima_without_the_electronic_search": {"r²SCAN": [{"eV_higher": 0.21, "bonded_to": "two Ti and one Hf"}, {"eV_higher": 0.44, "bonded_to": "two Ti and one Hf"}]}, "electrons": {"HSE06": {"oxide_edges_nearest_the_defect_in_the_clean_stack_eV": {"valence": -5.22, "conduction": 0.35}, "those_edges_as_the_layer_of_defects_shifts_them_eV": {"valence": -5.12, "conduction": 0.45}, "peaks_that_it_adds_in_that_gap": [{"eV": -3.96, "state": "filled", "states_on_the_near_atoms": 1.7, "mostly_on": ["H375", "O147"]}], "bader_electrons_gained_by_the_electrode": -0.41, "bader_charges": {"H375": -0.55, "Hf158": 2.47, "Hf160": 2.67}, "their_changes_from_the_clean_stack": {"Hf158": -0.1, "Hf160": -0.06}, "shift_of_the_oxide's_bands_eV_by_distance_from_that_interface": {"4 Å": 0.1, "7 Å": 0.13, "9 Å": 0.1, "12 Å": 0.07, "15 Å": 0.04}}, "LAK": {"oxide_edges_nearest_the_defect_in_the_clean_stack_eV": {"valence": -4.43, "conduction": 0.14}, "those_edges_as_the_layer_of_defects_shifts_them_eV": {"valence": -4.36, "conduction": 0.22}, "peaks_that_it_adds_in_that_gap": [{"eV": -3.45, "state": "filled", "states_on_the_near_atoms": 1.6, "mostly_on": ["H375", "O147"]}], "bader_electrons_gained_by_the_electrode": -0.39, "bader_charges": {"H375": -0.58, "Hf158": 2.49, "Hf160": 2.68}, "their_changes_from_the_clean_stack": {"Hf158": -0.09, "Hf160": -0.04}, "spin_on_the_near_atoms_muB": 0.0, "shift_of_the_oxide's_bands_eV_by_distance_from_that_interface": {"4 Å": 0.09, "7 Å": 0.1, "9 Å": 0.08, "12 Å": 0.06, "15 Å": 0.03}}, "r²SCAN": {"oxide_edges_nearest_the_defect_in_the_clean_stack_eV": {"valence": -4.28, "conduction": 0.17}, "those_edges_as_the_layer_of_defects_shifts_them_eV": {"valence": -4.2, "conduction": 0.25}, "peaks_that_it_adds_in_that_gap": [{"eV": -3.26, "state": "filled", "states_on_the_near_atoms": 1.6, "mostly_on": ["H375", "O147"]}], "bader_electrons_gained_by_the_electrode": -0.37, "bader_charges": {"H375": -0.55, "Hf158": 2.42, "Hf160": 2.62}, "their_changes_from_the_clean_stack": {"Hf158": -0.1, "Hf160": -0.05}, "spin_on_the_near_atoms_muB": 0.0, "shift_of_the_oxide's_bands_eV_by_distance_from_that_interface": {"4 Å": 0.08, "7 Å": 0.1, "9 Å": 0.08, "12 Å": 0.06, "15 Å": 0.04}}, "PBEsol": {"oxide_edges_nearest_the_defect_in_the_clean_stack_eV": {"valence": -3.76, "conduction": 0.11}, "those_edges_as_the_layer_of_defects_shifts_them_eV": {"valence": -3.7, "conduction": 0.17}, "peaks_that_it_adds_in_that_gap": [{"eV": -2.81, "state": "filled", "states_on_the_near_atoms": 1.6, "mostly_on": ["H375", "O147"]}], "bader_electrons_gained_by_the_electrode": -0.33, "bader_charges": {"H375": -0.49, "Hf158": 2.31, "Hf160": 2.5}, "their_changes_from_the_clean_stack": {"Hf158": -0.1, "Hf160": -0.06}, "spin_on_the_near_atoms_muB": 0.0, "shift_of_the_oxide's_bands_eV_by_distance_from_that_interface": {"4 Å": 0.06, "7 Å": 0.08, "9 Å": 0.06, "12 Å": 0.04, "15 Å": 0.03}}}, "run_times": ["survey of an interstitial's places with the learned potential PET-MAD (375 atoms): 420 s on 16 vCPUs (AMD EPYC).", "search of the defect's forms with the learned potential PET-MAD (375 atoms): 966 s on 16 vCPUs (AMD EPYC).", "relaxation with r²SCAN, 6 runs (374 to 375 atoms): 123 to 1,749 s each on 32 vCPUs (AMD EPYC).", "single point with r²SCAN, 4 runs (374 to 375 atoms): 665 to 1,667 s each on 32 vCPUs (AMD EPYC).", "relaxations with a learned potential, and not DFT (375 atoms): 12 s on one shared H100.", "single point with HSE06, 3 runs (374 to 375 atoms): 142 to 2,319 s each on one H200.", "single point with LAK, 2 runs (374 to 375 atoms): 1,137 to 1,804 s each on 32 vCPUs (AMD EPYC).", "single point with PBEsol, 2 runs (374 to 375 atoms): 508 to 989 s each on 32 vCPUs (AMD EPYC)."]}